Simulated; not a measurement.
{"formula": "Li2Mg2TeO6", "space_group": "C2/m", "property": "spin–orbit splittings at the band edges", "method": {"name": "r²SCAN with spin–orbit coupling", "program": "dft", "known_error": "In our tests on 11 semiconductors with no atom heavier than tellurium, r²SCAN's split-off energies were typically 5% under the measured ones (in Carrier and Wei, arXiv:cond-mat/0403409), while its gaps are usually too narrow, and its spin splittings have had only one test against measurement (Sakano et al., arXiv:1205.3005)."}, "notes": ["The bands, and so the gap, were made self-consistent with spin–orbit coupling, with no atom moved.", "The crystal has an inversion, which with time reversal keeps every level twofold, so no band's spins are split.", "Coordinates of k are in the reciprocal axes of the conventional cell.", "The remaining notes are on the crystal's structure and ground state.", "The gap in r²SCAN is typically 20 to 30% too narrow, by our tests."], "structure": {"cell": {"a": 5.275, "b": 8.904, "c": 5.182, "beta": 109.65}, "sites": [["Li", "4g", 0, 0.1714, 0], ["Mg", "4h", 0, 0.3367, 0.5], ["Te", "2c", 0, 0, 0.5], ["O", "4i", 0.2328, 0, 0.2843], ["O", "8j", 0.2186, 0.16, 0.7195]], "relaxed_in": "r²SCAN", "starting_structure": "a calculated one, made by putting other elements into a structure from the Materials Project or the Crystallography Open Database and relaxing it with the learned potential PET-OMat"}, "values": {"r²SCAN_gap_without_the_coupling_eV": 3.95, "r²SCAN_gap_with_the_coupling_eV": 3.95, "valence_top_at": "zone-boundary point k = (0, 1, 0)", "conduction_bottom_at": "Γ", "valence_spin_splitting_meV": 0, "valence_spin_splitting_coefficient_α_eV_Å": 0, "conduction_spin_splitting_meV": 0, "conduction_spin_splitting_coefficient_α_eV_Å": 0}, "ground_state": {"method": "r²SCAN", "program": "dft", "energy_above_hull_meV_per_atom": 52, "magnetic_order": "none"}, "notes_on_the_results": {"notes": ["Without the coupling, neither edge is a threefold level that lies clear of the other bands, so no split-off energy is given."]}, "run_times": {"this_property": ["r²SCAN+SOC single point with band energies (11 atoms, 84 k-points, with a search for the band edges over many further k-points): 9 s on 16 vCPUs (Intel Xeon)."]}}